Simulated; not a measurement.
{"formula": "BiInO3", "space_group": "C2/c", "property": "refractive index and optical absorption", "method": {"name": "r²SCAN by independent particles, moved to HSE06's gap, without excitons, local fields, phonons or spin–orbit coupling", "program": "dft", "known_error": "In our tests on 54 crystals with direct gaps over 1.2 eV, it missed the refractive index measured below the gap by 3% on average, while Abbe numbers were about a quarter too high, and absorption near the edge was often only half the measured."}, "notes": ["If p, d or f levels of Bi form a band edge, spin–orbit coupling mixes them, which can brighten a weak or forbidden transition, though not one that parity forbids, and can shrink the spread between polarisations.", "The onsets share the error of HSE06's gap. In our tests on 56 compounds of Tl, Pb or Bi, HSE06 without spin–orbit coupling missed the measured gap by 0.5 eV on average, and was usually too wide.", "Coordinates of k are in the reciprocal axes of the conventional cell.", "The remaining notes are on the crystal's structure and ground state.", "With spin–orbit coupling a gap in r²SCAN is usually too narrow, so it needn't be nearer the real one than the gap without."], "caution": "Some of these results are doubtful; see the notes after them.", "values": {"refractive_index_at_long_wavelengths": 2.19, "electronic_permittivity": 4.78, "refractive_index_at_589_nm": 2.26, "refractive_index_at_589_nm_by_polarisation": {"along b": 2.22, "at 28° from c": 2.27, "at 47° from a": 2.29}, "birefringence_at_long_wavelengths": 0.061, "birefringence_at_589_nm": 0.075, "abbe_number": 23, "onset_of_direct_absorption_at_1_per_μm_eV": 4.37, "onset_above_band_gap_eV": 0.19, "onset_of_direct_absorption_at_10_per_μm_eV": 4.65, "direct_absorption_at_589_nm_per_μm": 0, "efficiency_of_an_ideal_solar_cell_0.5_μm_thick_by_direct_absorption_percent": 0.0}, "structure": {"cell": {"a": 10.071, "b": 5.975, "c": 10.284, "beta": 108.75}, "sites": [["Bi", "8f", 0.1358, 0.1796, 0.6345], ["In", "4c", 0.25, 0.25, 0], ["In", "4e", 0, 0.2477, 0.25], ["O", "8f", 0.0799, 0.1714, 0.081], ["O", "8f", 0.1489, 0.0361, 0.8307], ["O", "8f", 0.1651, 0.4586, 0.3674]], "relaxed_in": "r²SCAN", "starting_structure": "a calculated one from the Alexandria database"}, "ground_state": {"method": "r²SCAN", "program": "dft", "energy_above_hull_meV_per_atom": 30, "magnetic_order": "none"}, "notes_on_the_results": {"notes": ["Every transition is moved up by 0.70 eV, which makes the least direct gap 4.22 eV, as in HSE06. The band gap in HSE06 is 4.18 eV, and without phonons nothing is absorbed between the two.", "The transition across r²SCAN's least direct gap, at the zone-boundary point k = (1, 0, 0), is forbidden or nearly so: its Kane energy 2|p|²/m is under 0.01 eV. The first transition at that point whose mean Kane energy is 1 eV or more lies 0.38 eV higher.", "Some polarisation reaches 1 per μm at 4.29 eV, and at 4.52 eV all of them do, a spread of 0.24 eV. The first polarisation lies at 22° from a and the last along b, 90° apart.", "Up to 11 eV, the mean ε₂, smoothed, has a peak of 8.2 at 6.4 eV.", "Spin–orbit coupling, which is left out, narrows the least direct gap by 0.24 eV, and may move the onsets by as much.", "The remaining notes are on the crystal's structure and ground state.", "The crystal's relaxation began in space group Cc with 20 atoms in the primitive cell, and ended within 0.03 Å of the higher symmetry of space group C2/c.", "Without spin–orbit coupling, a wide gap in r²SCAN of an oxide of Bi is typically within about 10% of the measured edge of absorption."]}, "run_times": {"this_property": ["HSE06 single point with band energies (20 atoms, 24 k-points, bands at 5 k-points): 32 s on 16 vCPUs (AMD EPYC).", "r²SCAN single point with independent-particle optics, 2 runs (20 atoms, 64 k-points): 47 s (1 k-point for the optics, 36 empty bands) and 15 min (62 empty bands) on 4 vCPUs (AMD EPYC).", "Together these used 73 vCPU-minutes."]}}